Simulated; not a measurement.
{"formula": "MnFe2O4", "space_group": "Fd-3m", "property": "surface energy and band edges", "of": {"face": "(1 0 0)", "terminations": ["half a plane of Mn, with 2 O at 0.97 Å beneath it as cut", "half a plane of Mn, with 2 O at 0.97 Å beneath it as cut"]}, "method": {"name": "r²SCAN+U (U = 1.7 eV on Mn and 2.5 eV on Fe) on a slab, with HSE06 for the band edges that are marked so", "program": "dft", "known_error": "Magnets with a gap are untested, and on ten faces of other crystals ionisation energies were on average 0.8 eV too low in r²SCAN and 0.4 eV off in HSE06, and up to 1.7 and 1.1 too low. No slab in those tests had a U."}, "notes": ["The slab was started in the crystal's magnetic order, and no other was tried at the face.", "The moments are sizes, for each element's outermost atoms, however deep those lie. Each is within a sphere whose radius is about 0.4 of its atom's shortest bond, so a change in that bond at the face changes the value by that alone.", "The cut leaves half of one plane on each side, and a face that ends in a whole plane can have very different values.", "The cut breaks 11.0 Fe–O (2.04 Å) and 5.5 Mn–O (2.01 Å) bonds per nm², for the two new faces together.", "The slab's two sides end in the same planes, but their atoms may lie differently, so its energy and stress are their means, and any pair of numbers has one for each.", "With a U, the d or f electrons at a face may have several states, and no other was sought.", "The slab is bare and stoichiometric. A learned potential (PET-OMat) chose its cut and starting positions, from which r²SCAN+U relaxed it, with its middle held. A reconstruction may have been missed.", "The remaining notes are on the crystal's structure and ground state.", "In our tests on oxides, the gap in r²SCAN with a U missed measured ones by 0.5 eV on average, and was about as often too wide as too narrow.", "r²SCAN+U can choose the wrong magnetic order, or give one to a crystal that really has none."], "caution": "Some of these results are doubtful; see the notes after them.", "structure": {"origin_choice": 2, "cell": {"a": 8.533}, "sites": [["Mn", "8a", 0.125, 0.125, 0.125], ["Fe", "16d", 0.5, 0.5, 0.5], ["O", "32e", 0.2613, 0.2613, 0.2613]], "relaxed_in": "r²SCAN+U (U = 1.7 eV on Mn and 2.5 eV on Fe)", "starting_structure": "a calculated one from the Materials Project", "slab": {"atoms": 140, "thickness_A": 21.3, "surface_cell": {"a": 6.03, "b": 12.07, "gamma": 90.0}}}, "values": {"mean_surface_energy_J_per_m2": 1.27, "ionisation_energy_eV": [4.99, 4.87], "electron_affinity_eV": [3.96, 3.84], "ionisation_energy_hse06_eV": [5.41, 5.26], "electron_affinity_hse06_eV": [3.79, 3.63], "mean_tensile_surface_stress_averaged_over_directions_N_per_m": 1.1, "outer_atoms_move_out_from_slab_middle_A": [{"Mn": -1.16}, {"Mn": -0.49}], "moment_within_spheres_of_topmost_atoms_μB": [{"Mn": 4.13, "Fe": 3.85}, {"Mn": 3.64, "Fe": 3.83}], "their_moment_within_spheres_in_the_crystal_μB": [{"Mn": 3.93, "Fe": 3.99}, {"Mn": 3.93, "Fe": 3.99}]}, "ground_state": {"method": "r²SCAN+U", "program": "dft", "energy_above_hull_meV_per_atom": 0, "magnetic_order": "ferrimagnetic"}, "notes_on_the_results": {"notes": ["Those differ slightly, which adds to the error of any difference between the runs, and can by itself fail a check.", "Relaxing forms new Mn–O bonds of 2.11 Å in place of severed ones.", "It moves Mn atoms by up to 1.9 Å, so the values are of a face that has rearranged, and may no longer end as it was cut.", "Another cut of this face gives 1.29 J/m²."]}, "run_times": {"this_property": ["The learned potential PET-OMat, first guess at the structure, which DFT may not use (14 atoms): 7 s on 4 vCPUs (Intel Xeon).", "The learned potential PET-OMat, screening and relaxations of candidate slabs, 4 runs: from 92 s (at most 96 atoms, 1 face) to 4.8 min (at most 96 atoms, 7 faces) on 16 vCPUs (AMD EPYC), summing to 11 min.", "r²SCAN+U single point, 21 runs (spin-polarised): from 27 s (28 atoms, 105 k-points) to 17 min (140 atoms, 45 k-points, cell with vacuum) on 16 vCPUs (AMD EPYC), summing to 61 min.", "r²SCAN+U single point, 8 runs (spin-polarised): from 14 s (14 atoms, 80 k-points) to 6.4 min (56 atoms, 20 k-points, cell with vacuum) on 4 vCPUs, summing to 12 min.", "r²SCAN+U relaxation in a fixed cell (84 atoms, 6 k-points, spin-polarised, cell with vacuum, 5 steps): 8 s on one H100 GPU.", "r²SCAN+U relaxation in a fixed cell, 5 runs (spin-polarised, cell with vacuum): from 80 s (84 atoms, 4 k-points, 5 steps) to 4.9 min (140 atoms, 6 k-points, 5 steps) on 16 vCPUs (AMD EPYC), summing to 16 min.", "r²SCAN+U relaxation in a fixed cell (56 atoms, 6 k-points, spin-polarised, cell with vacuum, 6 steps): 2.9 min on 4 vCPUs (Intel Xeon 6975P-C).", "r²SCAN+U single point with band energies, 4 runs (spin-polarised, cell with vacuum): from 5.6 min (84 atoms, 20 k-points, bands at 20 k-points) to 9.1 min (140 atoms, 8 k-points, bands at 14 k-points) on 16 vCPUs (AMD EPYC), summing to 31 min.", "r²SCAN+U single point with band energies (14 atoms, 4×4×4 k-mesh, bands at 1 k-point, spin-polarised): 9 s on 4 vCPUs (AMD EPYC).", "HSE06 single point (14 atoms, 4×4×4 k-mesh, spin-polarised): 25 s on 16 vCPUs (AMD EPYC).", "HSE06 single point, 3 runs (spin-polarised, cell with vacuum): from 2.7 min (84 atoms, 2 k-points) to 5.5 min (84 atoms, 4 k-points) on 16 vCPUs (AMD EPYC), summing to 11 min.", "HSE06 single point (84 atoms, 6 k-points, spin-polarised, cell with vacuum): 7.9 min on 32 vCPUs (AMD EPYC).", "r²SCAN+U relaxation in a fixed cell (140 atoms, 12 k-points, spin-polarised, cell with vacuum, 4 steps): 33 min on 32 vCPUs (AMD EPYC).", "r²SCAN+U single point (84 atoms, 12 k-points, spin-polarised, cell with vacuum): 12 min on 16 vCPUs (AMD EPYC).", "r²SCAN+U single point (84 atoms, 63 k-points, spin-polarised, cell with vacuum): 35 min on 32 vCPUs (AMD EPYC).", "Together these used 80 vCPU-hours and 8 s of an H100.", "These runs were for 7 cuts of its faces together."]}}